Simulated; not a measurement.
{"formula": "Mn6Ga5Al", "space_group": "Cmmm", "property": "Bader charges", "method": {"name": "r²SCAN, with Bader's analysis of the density", "program": "our DFT code", "known_error": "In our tests on over 100 crystals, our DFT code's and VASP's mean charges of an element differed by 0.01 e in the median, and by about 0.3 e at most, in perchlorates, where our DFT code's match a calculation with all the electrons."}, "notes": ["Sites are numbered by element in the order of the structure's list, and are given only where an element's atoms differ by 0.05 e or more.", "A Bader charge is not an oxidation state: in a salt it's usually smaller, and in an alloy it also counts how the atoms share the space.", "Our own script averages the atoms' charges, and gives any maximum of the density on a bond between two like atoms of a non-metal or metalloid to those atoms.", "Electrons between the atoms, as in an electride, count as an atom's unless the density has a maximum there.", "The remaining notes are on the crystal's structure and ground state.", "r²SCAN can give a metal moments that are too large, or that the real one lacks, and can choose the wrong order.", "r²SCAN's large moments on Mn made several metals' volumes over 5% too large in our tests."], "caution": "The crystal's structure or ground state is in some doubt; see the notes after the results.", "structure": {"cell": {"a": 3.925, "b": 11.781, "c": 7.306}, "sites": [["Mn", "4k", 0, 0, 0.2488], ["Mn", "8n", 0, 0.333, 0.2502], ["Ga", "2b", 0.5, 0, 0], ["Ga", "4i", 0, 0.1666, 0], ["Ga", "4j", 0, 0.1647, 0.5], ["Al", "2c", 0.5, 0, 0.5]], "relaxed_in": "r²SCAN", "starting_structure": "a calculated one from the Alexandria database"}, "values": {"mean_charges_e": {"Mn": 0.21, "Ga": -0.41, "Al": 0.77}, "charges_of_unlike_sites_e": {"Mn1": 0.16, "Mn2": 0.24, "Ga1": -0.31, "Ga2": -0.33, "Ga3": -0.53}, "mean_basin_volumes_Å3": {"Mn": 13.1, "Ga": 15.9, "Al": 11.1}}, "ground_state": {"method": "r²SCAN", "program": "our DFT code", "energy_above_hull_meV_per_atom": 0, "magnetic_order": "antiferromagnetic"}, "notes_on_the_results": {"notes": ["The remaining notes are on the crystal's structure and ground state.", "Against the structure on which the magnetic orders were first compared, the lowest one's relaxation strains the crystal by up to 3.4%."]}, "run_times": {"this_property": ["Our DFT code, r²SCAN single point with Bader charges (12 atoms, 540 k-points, spin-polarised): 45 s on 16 vCPUs (AMD EPYC)."]}}